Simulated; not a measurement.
{"formula": "ZnV2O6", "space_group": "C2/m", "property": "dielectric response", "method": {"name": "r²SCAN perturbation theory, at 0 K", "program": "dft", "known_error": "In our tests against measurements, in r²SCAN, electronic permittivities over 5, in transition metals' compounds, were typically 16% too high (12 crystals), and static ones under 20 in those compounds were 13% off (10, mostly measured at room temperature)."}, "notes": ["The indices and the reflectance, at normal incidence, hold well below the gap and above the vibrations, and the polarisability is by Clausius and Mossotti's relation. A single permittivity is a mean over directions, and the single index and the reflectance follow from the mean electronic permittivity. The principal indices are listed lowest first, and the birefringence is their spread.", "Tensors have x along a and y in the plane of a and b, and a Born tensor is that of the atom at its site's listed position, with a row for each direction of the field. An element's sites are numbered in the structure's order.", "The listed frequencies are harmonic, at Γ and transverse, with each degenerate set given once. Stability away from Γ wasn't calculated.", "The remaining notes are on the crystal's structure and ground state.", "A measured crystal that otherwise matches it is reported with a distortion to a lower symmetry, which the calculated one lacks.", "In our tests on thirteen oxides of pentavalent V, the gap in r²SCAN was from 13% narrower than the measured one to 30% wider, and more often wider."], "values": {"static_permittivity": 18.9, "electronic_permittivity": 5.31, "ionic_permittivity": 13.6, "refractive_index": 2.3, "principal_refractive_indices": [2.157, 2.321, 2.427], "birefringence": 0.269, "reflectance_below_the_gap": 0.156, "electronic_polarisability_Å3_per_formula_unit": 14.1, "static_permittivity_tensor": [[18.8, 0, 3.8], [0, 26.8, 0], [3.8, 0, 11.1]], "electronic_permittivity_tensor": [[5.38, 0, -0.04], [0, 5.89, 0], [-0.04, 0, 4.66]], "born_charges_e": [{"site": "Zn", "mean": 2.78, "tensor": [[3.08, 0, -0.85], [0, 2.37, 0], [0.54, 0, 2.89]]}, {"site": "V", "mean": 5.05, "tensor": [[4.98, 0, 0.71], [0, 6.49, 0], [-0.21, 0, 3.67]]}, {"site": "O1", "mean": -1.9, "tensor": [[-3.44, 0, 0.54], [0, -0.96, 0], [0.53, 0, -1.3]]}, {"site": "O2", "mean": -2.69, "tensor": [[-1.24, 0, 0.45], [0, -5.44, 0], [0.69, 0, -1.41]]}, {"site": "O3", "mean": -1.85, "tensor": [[-1.85, 0, -1.27], [0, -1.27, 0], [-1.28, 0, -2.41]]}], "infrared_active_frequencies_cm-1": [74, 130, 180, 284, 286, 314, 374, 395, 523, 535, 824, 881], "permittivity_that_each_adds": [2.18, 3.69, 1.15, 0.13, 1.9, 0.09, 0.18, 0.2, 2.8, 0.32, 0.67, 0.28], "other_optical_frequencies_cm-1": [150, 173, 216, 271, 293, 304, 347, 435, 523, 732, 806, 950], "highest_polar_longitudinal_frequency_cm-1": 987}, "measured": ["The measured static permittivity is 14.6, by microwave dielectric measurement, on a sintered ceramic, for the crystal whose published structure has space group C2 (Lin et al., Journal of the European Ceramic Society, 2024).", "A static permittivity can change greatly with temperature where a phonon is soft.", "Measured: highest zone-centre phonon 914 cm⁻¹ (powder, Raman)."], "structure": {"cell": {"a": 9.265, "b": 3.478, "c": 6.633, "beta": 110.35}, "sites": [["Zn", "2a", 0, 0, 0], ["V", "4i", 0.1958, 0, 0.6607], ["O", "4i", 0.0379, 0, 0.7276], ["O", "4i", 0.3059, 0, 0.4325], ["O", "4i", 0.3458, 0, 0.8888]], "relaxed_in": "r²SCAN", "starting_structure": "a measured one from the Crystallography Open Database"}, "ground_state": {"method": "r²SCAN", "program": "dft", "energy_above_hull_meV_per_atom": 4, "magnetic_order": "none"}, "notes_on_the_results": {"notes": ["Of the 13.6 that the ions add to the mean permittivity, 3.69 comes from the vibration at 130 cm⁻¹ (kinetic energy 73% Zn and 20% O), 2.80 from that at 523 cm⁻¹ (85% O and 15% V) and 2.18 from that at 74 cm⁻¹ (75% Zn, 15% V and 10% O). The polar vibrations' mean frequency, weighted by what each adds and taken over inverse squares, is 140 cm⁻¹.", "The lowest optical vibration's kinetic energy is 75% Zn, 15% V and 10% O, and the highest one's 83% O and 17% V.", "The structure's symmetry forbids piezoelectricity.", "The remaining notes are on the crystal's structure and ground state.", "The crystal's relaxation began in space group C2 with 9 atoms in the primitive cell, and ended within 0.03 Å of the higher symmetry of space group C2/m."]}, "run_times": {"this_property": ["r²SCAN DFPT Γ-point phonons, permittivity and Born charges with their ground state (9 atoms, 144 k-points, 576-point k-mesh for the field's response in a reduced basis): 3.9 min on 16 vCPUs (AMD EPYC)."]}}